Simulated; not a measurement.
{"formula": "Ta14WRu", "space_group": "Cmmm", "property": "Mössbauer parameters", "of": {"nucleus": "99Ru"}, "method": {"name": "r²SCAN", "program": "dft", "known_error": "In our tests its isomer shifts missed 11 measured ones by 0.06 mm/s on average, of a range of 1.9."}, "notes": ["The parameters are for atoms at rest. Velocities are for the γ ray of 89.4 keV. The coupling is eQVzz, for the excited level's tabulated quadrupole moment Q of +231 mb (Stone, IAEA, INDC(NDS)-0833, 2021).", "The isomer shift is against Ru metal, from the density at the nucleus by a straight line that is fitted to the measured shifts of 11 sites. Four of those are complex ions, which we calculated in salts of our own choice. We haven't compared this nucleus's calculated couplings with measured ones.", "Spin–orbit coupling is left out, which can move the gradients at and beside Ta and W. In our tests it moved some heavy elements' by next to nothing, and Bi's in Bi₂Se₃ by over half."], "caution": "Some of these results are doubtful; see the notes after them.", "structure": {"cell": {"a": 6.528, "b": 9.284, "c": 9.263}, "sites": [["Ta", "2a", 0, 0, 0], ["Ta", "2b", 0.5, 0, 0], ["Ta", "4e", 0.25, 0.25, 0], ["Ta", "4f", 0.25, 0.25, 0.5], ["Ta", "8n", 0, 0.2511, 0.248], ["Ta", "8o", 0.2497, 0, 0.2602], ["W", "2c", 0.5, 0, 0.5], ["Ru", "2d", 0, 0, 0.5]], "relaxed_in": "r²SCAN", "starting_structure": "a calculated one from the Alexandria database"}, "values": {"sites": {"Ru": {"isomer_shift_mm_per_s": 0.01, "quadrupole_coupling_mm_per_s": -0.11, "Vzz_1e21_V_per_m2": -1.39, "asymmetry": 0.08, "Vzz_axis": "along b"}}}, "ground_state": {"method": "r²SCAN", "program": "dft", "energy_above_hull_meV_per_atom": 16, "magnetic_order": "none"}, "notes_on_the_results": {"notes": ["At Ru, a coarser mesh of k-points changes the quadrupole coupling by 0.01 mm/s.", "By Löwdin's projections, Ru's d orbitals hold 7.26 electrons, and dxy + dx²−y² − (dxz + dyz)/2 − dz² is 0.00, with z along the axis of Vzz. These counts move charge from anions to cations, so they compare only between sites with like neighbours, and to about 0.03 electron. A positive imbalance makes Vzz more positive, but uneven p orbitals, which aren't counted, often outweigh it."]}, "run_times": {"this_property": ["r²SCAN single point with electric field gradients, 2 runs (16 atoms): 10 s (360 k-points) and 33 s (847 k-points) on 16 vCPUs.", "r²SCAN single point (16 atoms, 800 k-points): 43 s on 16 vCPUs (AMD EPYC).", "Together these used 23 vCPU-minutes."]}}